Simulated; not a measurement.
{"formula": "GaCrF4", "space_group": "C2/c", "property": "altermagnetism and spin splitting", "method": {"name": "r²SCAN+U (U = 1 eV on Cr)", "program": "dft", "known_error": "Its classing of a given order agreed with a second analysis for all 137 antiferromagnets in our tests, and r²SCAN overstated the largest splitting by 40% in the one metal that we set against photoemission (Yang et al., arXiv:2405.12575)."}, "notes": ["These values belong to the calculated collinear order, which may well not be the real one, and another order would have others.", "In the calculated order, spins are opposed in all of the Cr–Cr pairs at 3.64 Å and in none at 4.88 Å. The real crystal's pattern can be another.", "The remaining notes are on the crystal's structure and ground state.", "In our tests on five chlorides and bromides, the gap in r²SCAN with a U was up to 1.5 eV too narrow. We have tested no fluoride, whose gap may be several eV too narrow.", "r²SCAN+U can choose the wrong magnetic order, or give one to a crystal that really has none."], "caution": "Some of these results are doubtful; see the notes after them.", "values": {"is_altermagnet": true, "largest_spin_moment_within_a_sphere_μB": 2.4, "wave_type": "d", "mean_splitting_in_the_top_1_eV_of_filled_states_eV": 0.078, "mean_splitting_in_the_bottom_1_eV_of_empty_states_eV": 0.039, "largest_splitting_in_those_filled_states_eV": 0.32, "is_clearly_below_other_sorts_of_order": false, "best_other_order_less_best_altermagnet_meV_per_magnetic_atom": -0.1}, "structure": {"cell": {"a": 12.758, "b": 4.884, "c": 5.392, "beta": 106.61}, "sites": [["Ga", "4e", 0, 0.2454, 0.25], ["Cr", "4c", 0.25, 0.25, 0], ["F", "8f", 0.107, 0.1007, 0.9345], ["F", "8f", 0.2056, 0.446, 0.6756]], "relaxed_in": "r²SCAN+U (U = 1 eV on Cr)", "starting_structure": "a calculated one from the Alexandria database"}, "ground_state": {"method": "r²SCAN+U", "program": "dft", "energy_above_hull_meV_per_atom": 95, "magnetic_order": "antiferromagnetic"}, "notes_on_the_results": {"notes": ["It is an altermagnet, of d-wave type. No translation or inversion takes one spin's atoms to the other's, but a twofold rotation does. So the two spins' bands are split, with a sign that changes across two surfaces through Γ. Of the orders that were searched, the best that isn't an altermagnet lies within 0.5 meV per Cr of it, which is too close to rank. That compares the best order of each sort on the structure and k-points of the search's rougher runs, and so leaves out what each gains by relaxing. The two oppose about the same shares of the near pairs of spins, so a list of orders by those shares may show them as one. An order that alternates from cell to cell is no altermagnet. For each of the 5 distinct ways to double the cell, the one that is most like this order was also run, with no atom moved from this order's own relaxed structure. The lowest of those, which alternates across the (100) planes, lies within 0.5 meV per Cr of it, which is too close to rank. The energy that is given for the best other order counts the lowest of the doubled cells too.", "The splittings leave out spin–orbit coupling, and are between each band and the same band of the other spin at its k-point. A mean splitting is over a mesh of 1,009 k-points that is skewed to keep off the planes where symmetry allows no splitting. The largest splitting found in the top 1 eV of the filled states is 0.32 eV, between −1.10 and −0.78 eV from the valence top, at the zone-boundary point k = (0.5, 0.5, 0). Bands are paired in order of energy, which understates a splitting where they cross. Here k is in the reciprocal axes of the conventional cell."]}, "run_times": {"this_property": ["r²SCAN+U single point with band energies (12 atoms, 240 k-points, bands at 504 k-points, spin-polarised): 31 s on 16 vCPUs (AMD EPYC).", "r²SCAN+U single point, 6 runs (spin-polarised): from 10 s (12 atoms, 120 k-points) to 22 s (24 atoms, 60 k-points) on 16 vCPUs (AMD EPYC), summing to 84 s.", "Together these used 31 vCPU-minutes."]}}